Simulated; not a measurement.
{"formula": "Ag2PS3", "space_group": "P2_12_12_1", "property": "effective masses", "method": {"name": "r²SCAN without spin–orbit coupling or phonons, as the bare bands' conductivity masses, averaged over each edge's carriers at 300 K", "program": "The DFT code and BoltzTraP2 26.3.1", "known_error": "In our tests against HSE06 with spin–orbit coupling, r²SCAN's mean masses were 8% off for the electrons of 12 semiconductors and 13% off for the holes of nine, which were mostly too light."}, "notes": ["A carrier's mass is the harmonic mean over directions.", "The distance to the next band is the least at one k-point, among the states within 0.1 eV of the edge.", "Spin–orbit coupling splits a degenerate valence top, and can make the holes' density-of-states mass lighter.", "Coordinates of k are in the reciprocal axes of the conventional cell.", "The remaining notes are on the crystal's structure and ground state.", "r²SCAN puts Cu's and Ag's filled d levels too high, so such a compound's gap is typically 0.6 to 1.1 eV too narrow, and can close."], "caution": "Some of these results are doubtful; see the notes after them.", "values": {"electron_mass_mₑ": 0.66, "electron_masses_by_direction_mₑ": {"along a": 0.42, "along b": 0.53, "along c": 3.5}, "electron_density_of_states_mass_mₑ": 1.2, "effective_density_of_conduction_states_at_300_K_per_cm3": 3.4e+19, "conduction_bottom_at": "Γ", "distance_to_the_next_conduction_band_eV": 0.0, "hole_mass_mₑ": 2.4, "hole_masses_by_direction_mₑ": {"along a": 1.1, "along c": 5.9, "along b": 7.0}, "hole_density_of_states_mass_mₑ": 6.3, "effective_density_of_valence_states_at_300_K_per_cm3": 4e+20, "valence_top_at": "zone-boundary point k = (0.5, 0.5, 0)", "distance_to_the_next_valence_band_eV": 0.0}, "structure": {"cell": {"a": 6.293, "b": 11.113, "c": 14.146}, "sites": [["Ag", "4a", -0.0275, 0.1884, 0.3877], ["Ag", "4a", 0.0849, 0.1438, 0.6091], ["Ag", "4a", 0.0944, 0.8768, 0.6363], ["Ag", "4a", 0.2108, 0.7934, 0.3769], ["P", "4a", 0.0692, 0.5025, 0.4581], ["P", "4a", 0.1124, 0.4702, 0.2984], ["S", "4a", 0.086, 0.166, 0.0341], ["S", "4a", 0.1056, 0.8628, 0.991], ["S", "4a", 0.139, 0.4868, 0.0156], ["S", "4a", 0.1809, 0.9685, 0.2606], ["S", "4a", 0.2164, 0.3845, 0.7511], ["S", "4a", 0.235, 0.6904, 0.7872]], "relaxed_in": "r²SCAN", "starting_structure": "a measured one from the Crystallography Open Database"}, "ground_state": {"method": "r²SCAN", "program": "dft", "energy_above_hull_meV_per_atom": 0, "magnetic_order": "none"}, "notes_on_the_results": {"notes": ["Two bands meet at the valence top, to within 5 meV.", "With spin–orbit coupling the conduction bottom is at a point near k = (0, 0, 0.25), so the electrons' masses may differ from these."]}, "run_times": {"this_property": ["r²SCAN single point with band energies, 7 runs (48 atoms, 12 k-points): from 16 s (bands at 2 k-points) to 7.7 min (bands at 320 k-points) on 16 vCPUs (AMD EPYC), summing to 29 min.", "BoltzTraP2, band interpolation and Boltzmann transport (48 atoms, 11 bands, 587 irreducible k-points): 9 s on 4 vCPUs (AMD EPYC).", "Together these used 7.7 vCPU-hours."]}}